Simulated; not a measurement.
{"formula": "Ti2Co2Au", "space_group": "P4/mbm", "property": "electric field gradients and quadrupole couplings", "method": {"name": "r²SCAN", "program": "dft", "known_error": "These runs use the DFT code's usual PAW data, as the ground state did."}, "notes": ["The gradients are for atoms at rest. Vzz is the tensor's principal value of largest size. A coupling is the size of eQVzz/h, for the isotope's tabulated quadrupole moment Q (Stone, IAEA, INDC(NDS)-0833, 2021).", "Spin–orbit coupling is left out, which can move the gradients at and beside Au. In our tests it moved some heavy elements' by next to nothing, and Bi's in Bi₂Se₃ by over half.", "The gradients are those of the magnetic state, whose order, uneven filling of the orbitals or slight distortion can give a site a gradient or an asymmetry that the structure's symmetry forbids. Where it makes a site's atoms differ, the largest is given. An NQR line leaves out the hyperfine field of that order, which would split it.", "The remaining notes are on the crystal's structure and ground state.", "r²SCAN puts the magnetic metals Cr, Fe and Co too low in energy beside many of their compounds, so one that has been made can seem unstable, most of all where that element is among its competing phases.", "r²SCAN can give a metal moments that are too large, or that the real one lacks, and can choose the wrong order."], "caution": "Some of these results are doubtful; see the notes after them.", "structure": {"cell": {"a": 6.86, "c": 2.92}, "sites": [["Ti", "4g", 0.1636, 0.6636, 0], ["Co", "4h", 0.3679, 0.8679, 0.5], ["Au", "2b", 0, 0, 0.5]], "relaxed_in": "r²SCAN", "starting_structure": "a calculated one from the Open Quantum Materials Database"}, "values": {"sites": {"Ti": {"Vzz_1e21_V_per_m2": 3.08, "asymmetry": 0.14, "isotope": "49Ti", "quadrupole_coupling_size_MHz": 18.4, "highest_NQR_line_MHz": 3.93}, "Co": {"Vzz_1e21_V_per_m2": 5.19, "asymmetry": 0.02, "isotope": "59Co", "quadrupole_coupling_size_MHz": 52.7, "highest_NQR_line_MHz": 11.3}, "Au": {"Vzz_1e21_V_per_m2": 29.0, "asymmetry": 0.0, "Vzz_axis": "along c (towards a neighbouring Au)", "isotope": "197Au", "quadrupole_coupling_size_MHz": 384, "highest_NQR_line_MHz": 192}}}, "ground_state": {"method": "r²SCAN", "program": "dft", "energy_above_hull_meV_per_atom": 83, "magnetic_order": "antiferromagnetic"}, "notes_on_the_results": {"notes": ["By Löwdin's projections in the DFT code, Au's d orbitals hold 9.59 electrons, and dxy + dx²−y² − (dxz + dyz)/2 − dz² is −0.07, with z along the axis of Vzz. These counts move charge from anions to cations, so they compare only between sites with like neighbours, and to about 0.03 electron. A positive imbalance makes Vzz more positive, but uneven p orbitals, which aren't counted, often outweigh it.", "The gradient at Au is less sure than the known error says. Those of linear gold(I) were 11 to 38% too small, and those of square-planar gold(III) up to 1.9 mm/s off, most of all where the measured one is near zero.", "At Ti and Co, a coarser mesh of k-points may change the gradient by up to a quarter, or by 0.04 × 10²¹ V/m² where it is small."]}, "run_times": {"this_property": ["r²SCAN single point with electric field gradients (10 atoms, 2,736 k-points, spin-polarised): 2.6 min on 16 vCPUs (Intel Xeon).", "r²SCAN single point with electric field gradients on a coarser k-mesh as a check (10 atoms, 1,372 k-points, spin-polarised): 6.6 min on 4 vCPUs (Intel Xeon).", "r²SCAN single point (10 atoms, 600 k-points, spin-polarised): 50 s on 16 vCPUs (AMD EPYC).", "Together these used 81 vCPU-minutes."]}}